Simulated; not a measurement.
{"material": "amorphous Al₀.₇Ta₀.₃O₁.₈ on Si₃Ge", "family": "amorphous insulators on silicon, germanium and other cubic channels", "design": {"channel": "Si3Ge", "host": "Al", "guest": "Ta", "share": 0.3, "nitrogen": 0}, "what": "one periodic stack of amorphous Al₀.₇Ta₀.₃O₁.₈ and Si₃Ge(001), with two interfaces", "formula": "Al32Ta14Ge24O99Si64", "method": "A stack is periodic, with two abrupt interfaces on Si₃Ge(001), and has no native oxide, interlayer, hydrogen or fixed charge. The insulator has just enough extra anions to take the electrons of the faces' cut bonds. The channel is an unstrained, ordered cell of eight atoms, and not a random alloy. The insulator was melted and quenched between the faces by the learned potential PET-MAD, with every mass set to 25 u, under restraints that keep the channel whole, its back bonds free of anions, the anions apart and the film unpolarised. Then r²SCAN relaxed it for up to about eight steps at one k-point, with the channel's inner planes held, and lined up the two sides by the potentials at their atoms. The insulator's edges are medians over 6 cells of the glass alone, which PET-MAD quenched and r²SCAN relaxed. They are from PBE0 with 1/ε∞ of exact exchange, in one snapshot of PET-MAD's zero-point and 300 K vibrations. The channel's edges are HSE06's at r²SCAN's lattice, with the valence edge raised as spin–orbit coupling raises r²SCAN's. The code is our DFT code, but for the channel's lattice and spin–orbit shift and the glass's ε∞, which are VASP's.", "check_against_measurements": {"summary": "This method failed its check, against internal photoemission from one group on 12 channels and photoemission from seven groups on silicon. Between channels, a change in the insulator's conduction edge over the channel's valence edge was 0.68 eV off (root mean square), where 0.5 was allowed and predicting no change gives 0.70. A change of insulator was 0.69 eV off for electrons, against 0.64, and 0.87 for holes, against 0.92. Without silica, both were about twice as far off as predicting no change. Against internal photoemission, the conduction edges of insulators other than silica lay 0.5 eV too low on silicon, on average, and 0.5 eV too high on germanium. Barriers for holes were 0.7 eV too high on average, and Al₂O₃'s and HfO₂'s on silicon 0.9 to 2.3 eV too high. Nine of the alloy channels weren't compared, SiGe among them. The channel's gap, which the barrier for electrons subtracts, is unchecked, as are the density, the permittivity and the bonds.", "properties": {}}, "caveats": ["The potential feels no long-range field, and it sets where the ions near the interface end up, and so the interface's dipole. Melting eight pairs again in r²SCAN moved their mean barriers by up to 0.7 eV, and the standard errors leave that out.", "A stack has a gap if r²SCAN gives it over 0.3 eV at its one k-point. The others are averaged in, and the mean is unsound if they are the majority.", "By our own rule, a cell is partly crystallised if its cations' strongest Bragg peak is over half a perfect crystal's. Glassy ones have 0.15 to 0.4 of it, and some lie between.", "The hybrid's gaps of these glasses can miss those of real films by about 2 eV either way. Silica's is 9.9 eV against a measured 8.9 (Afanas'ev and Stesmans, 2000)."], "against_photoemission": "This very pair wasn't compared. In the check's Al₂O₃ on Si, the insulator's conduction edge over the channel's valence edge is 1.37 eV below the median of 4 series of measurements (whose values span 0.6 eV), and the barrier for holes is 1.87 eV above the median of 6 series of measurements (whose values span 1.0 eV). This design may miss by another amount.", "this_stack": {"electron_barrier_ev": null, "hole_barrier_ev": null, "r2scan_gap_at_one_k_point_ev": 0.437}, "mean_of_all_stacks": {"electron_barrier_ev": null, "hole_barrier_ev": null, "percent_with_a_gap": 90.0}, "partly_crystallised": false, "strongest_bragg_peak_of_the_cations": 0.232, "mean_atom_of_the_channel_faces": {"bonds_to_insulator_anions": 1.938, "bonds_to_insulator_cations": 0.0, "bonds_along_the_face": 0.0, "share_with_under_four_bonds": 0.062}, "largest_force_left_ev_angstrom": 0.084, "quench_ps": 13.8, "structure_from_learned_potential": {"lattice_angstrom": [[10.99, 0.0, 0.0], [0.0, 10.99, 0.0], [0.0, 0.0, 33.04]], "sites_fractional": [["Si", 0.0463, 0.0231, 0.4239], ["Si", 0.2434, 0.239, 0.4188], ["Si", 0.9746, 0.4767, 0.412], ["Si", 0.2822, 0.7801, 0.4125], ["Si", 0.4837, 0.983, 0.4179], ["Si", 0.7723, 0.2746, 0.4179], ["Si", 0.515, 0.5322, 0.4129], ["Si", 0.7371, 0.716, 0.4224], ["Ge", 0.1285, 0.3714, 0.3753], ["Si", 0.3816, 0.1291, 0.3763], ["Ge", 0.1272, 0.8806, 0.3755], ["Si", 0.384, 0.6389, 0.3706], ["Ge", 0.6235, 0.3757, 0.3764], ["Si", 0.8866, 0.1254, 0.3812], ["Ge", 0.6328, 0.8705, 0.3801], ["Si", 0.8735, 0.6263, 0.3744], ["Si", 0.0003, 0.2468, 0.3339], ["Ge", 0.2545, 0.006, 0.3327], ["Si", 0.0008, 0.7517, 0.334], ["Ge", 0.2525, 0.5044, 0.3333], ["Si", 0.5017, 0.251, 0.3335], ["Ge", 0.7565, 0.0027, 0.3368], ["Si", 0.5095, 0.7591, 0.3315], ["Ge", 0.7492, 0.5008, 0.3322], ["Si", 0.1236, 0.1264, 0.2911], ["Si", 0.3764, 0.3736, 0.2911], ["Si", 0.1236, 0.6264, 0.2911], ["Si", 0.3764, 0.8736, 0.2911], ["Si", 0.6236, 0.1264, 0.2911], ["Si", 0.8764, 0.3736, 0.2911], ["Si", 0.6236, 0.6264, 0.2911], ["Si", 0.8764, 0.8736, 0.2911], ["Si", 0.9986, 0.0014, 0.2504], ["Si", 0.2514, 0.2486, 0.2504], ["Si", 0.9986, 0.5014, 0.2504], ["Si", 0.2514, 0.7486, 0.2504], ["Si", 0.4986, 0.0014, 0.2504], ["Si", 0.7514, 0.2486, 0.2504], ["Si", 0.4986, 0.5014, 0.2504], ["Si", 0.7514, 0.7486, 0.2504], ["Ge", 0.1236, 0.3736, 0.2088], ["Si", 0.3764, 0.1264, 0.2088], ["Ge", 0.1236, 0.8736, 0.2088], ["Si", 0.3764, 0.6264, 0.2088], ["Ge", 0.6236, 0.3736, 0.2088], ["Si", 0.8764, 0.1264, 0.2088], ["Ge", 0.6236, 0.8736, 0.2088], ["Si", 0.8764, 0.6264, 0.2088], ["Si", 0.9986, 0.2486, 0.1663], ["Ge", 0.2514, 0.0014, 0.1663], ["Si", 0.9986, 0.7486, 0.1663], ["Ge", 0.2514, 0.5014, 0.1663], ["Si", 0.4986, 0.2486, 0.1663], ["Ge", 0.7514, 0.0014, 0.1663], ["Si", 0.4986, 0.7486, 0.1663], ["Ge", 0.7514, 0.5014, 0.1663], ["Si", 0.1236, 0.1264, 0.1247], ["Si", 0.3764, 0.3736, 0.1247], ["Si", 0.1236, 0.6264, 0.1247], ["Si", 0.3764, 0.8736, 0.1247], ["Si", 0.6236, 0.1264, 0.1247], ["Si", 0.8764, 0.3736, 0.1247], ["Si", 0.6236, 0.6264, 0.1247], ["Si", 0.8764, 0.8736, 0.1247], ["Si", 0.002, 0.9992, 0.0823], ["Si", 0.256, 0.2507, 0.0831], ["Si", 0.998, 0.5009, 0.0843], ["Si", 0.2537, 0.7511, 0.0814], ["Si", 0.4919, 0.0076, 0.0844], ["Si", 0.7515, 0.2536, 0.0856], ["Si", 0.5018, 0.4914, 0.0859], ["Si", 0.7507, 0.7509, 0.0839], ["Ge", 0.1343, 0.3842, 0.0433], ["Si", 0.385, 0.137, 0.0389], ["Ge", 0.1228, 0.8724, 0.0369], ["Si", 0.3849, 0.6123, 0.0435], ["Ge", 0.6384, 0.3823, 0.0421], ["Si", 0.8902, 0.149, 0.0454], ["Ge", 0.6219, 0.8853, 0.0455], ["Si", 0.869, 0.6188, 0.0429], ["Si", 0.0343, 0.2465, 0.0018], ["Ge", 0.2404, 0.0263, 0.9967], ["Si", 0.0042, 0.7202, 0.999], ["Ge", 0.2366, 0.528, 0.9971], ["Si", 0.5294, 0.2519, 0.9977], ["Ge", 0.7361, 0.041, 0.0121], ["Si", 0.5329, 0.7701, 0.9938], ["Ge", 0.7549, 0.5037, 0.9926], ["Ta", 0.6629, 0.5332, 0.644], ["O", 0.708, 0.2229, 0.4581], ["O", 0.5815, 0.2863, 0.7443], ["O", 0.2618, 0.7465, 0.8316], ["O", 0.3897, 0.2956, 0.802], ["O", 0.5642, 0.1347, 0.8085], ["O", 0.7343, 0.7351, 0.8923], ["Ta", 0.5991, 0.7816, 0.7977], ["O", 0.0269, 0.2236, 0.7136], ["Al", 0.8106, 0.6678, 0.5139], ["O", 0.0362, 0.5437, 0.4515], ["O", 0.0456, 0.9651, 0.4688], ["O", 0.6796, 0.2708, 0.5351], ["O", 0.4879, 0.8898, 0.6776], ["Al", 0.9493, 0.0895, 0.721], ["Al", 0.0622, 0.3516, 0.6843], ["Al", 0.3372, 0.8511, 0.9357], ["O", 0.7561, 0.8701, 0.685], ["O", 0.1122, 0.6281, 0.9859], ["O", 0.2424, 0.0244, 0.5369], ["Al", 0.3743, 0.0523, 0.5634], ["O", 0.6331, 0.15, 0.9789], ["O", 0.6269, 0.618, 0.4292], ["O", 0.2741, 0.2039, 0.738], ["O", 0.207, 0.3295, 0.6617], ["O", 0.7402, 0.0137, 0.5178], ["Ta", 0.9897, 0.2416, 0.9069], ["O", 0.1485, 0.1842, 0.9022], ["Al", 0.1016, 0.718, 0.721], ["O", 0.0603, 0.6331, 0.6], ["O", 0.0812, 0.4448, 0.73], ["O", 0.2108, 0.7798, 0.9163], ["Al", 0.4205, 0.4351, 0.9263], ["O", 0.4602, 0.7307, 0.7706], ["Al", 0.2263, 0.0858, 0.8683], ["O", 0.9659, 0.4179, 0.6518], ["O", 0.1189, 0.1336, 0.9885], ["O", 0.4593, 0.8295, 0.8998], ["Al", 0.8248, 0.9503, 0.5563], ["Al", 0.2254, 0.5195, 0.7223], ["O", 0.6072, 0.2127, 0.8912], ["O", 0.1389, 0.7875, 0.5257], ["O", 0.1317, 0.956, 0.8621], ["O", 0.2924, 0.493, 0.9492], ["O", 0.7856, 0.9928, 0.6037], ["O", 0.1305, 0.8384, 0.6891], ["O", 0.4283, 0.5026, 0.4499], ["O", 0.3956, 0.8035, 0.9818], ["O", 0.5507, 0.6712, 0.6301], ["Al", 0.6838, 0.3501, 0.7813], ["Ta", 0.4993, 0.2317, 0.8484], ["O", 0.0003, 0.3167, 0.9592], ["O", 0.2908, 0.7454, 0.6307], ["O", 0.9416, 0.3669, 0.8671], ["Al", 0.0325, 0.4994, 0.8478], ["O", 0.5151, 0.6428, 0.0187], ["O", 0.7546, 0.7255, 0.7866], ["O", 0.6229, 0.9321, 0.7547], ["O", 0.724, 0.6192, 0.6896], ["O", 0.161, 0.4239, 0.8355], ["Al", 0.9661, 0.9674, 0.8465], ["O", 0.0515, 0.6266, 0.8772], ["Al", 0.6183, 0.9422, 0.7014], ["O", 0.9458, 0.0213, 0.6726], ["O", 0.5715, 0.675, 0.8428], ["O", 0.599, 0.395, 0.8269], ["Ta", 0.1364, 0.1822, 0.7694], ["O", 0.1659, 0.6112, 0.6836], ["Ta", 0.304, 0.1936, 0.6552], ["Al", 0.5199, 0.9627, 0.8773], ["Al", 0.1185, 0.9596, 0.5158], ["Al", 0.4091, 0.2997, 0.745], ["Al", 0.0872, 0.9554, 0.6569], ["O", 0.953, 0.692, 0.6621], ["O", 0.9713, 0.6339, 0.523], ["O", 0.9648, 0.5574, 0.8026], ["Al", 0.3089, 0.4049, 0.8306], ["O", 0.2023, 0.1491, 0.8192], ["O", 0.2887, 0.2957, 0.4608], ["O", 0.9868, 0.948, 0.5487], ["O", 0.6561, 0.376, 0.6676], ["O", 0.4947, 0.1083, 0.5342], ["O", 0.5172, 0.5503, 0.903], ["Al", 0.1341, 0.7202, 0.6443], ["O", 0.3998, 0.0823, 0.8696], ["O", 0.6671, 0.0889, 0.6788], ["O", 0.7976, 0.5552, 0.6119], ["O", 0.4791, 0.3276, 0.9599], ["O", 0.7961, 0.7369, 0.4668], ["O", 0.8239, 0.9793, 0.8184], ["O", 0.9942, 0.812, 0.8246], ["Al", 0.9455, 0.5573, 0.6318], ["Al", 0.694, 0.1228, 0.9267], ["Al", 0.8371, 0.7293, 0.696], ["O", 0.6223, 0.7499, 0.9556], ["O", 0.9634, 0.1336, 0.8545], ["O", 0.2011, 0.0626, 0.6614], ["Al", 0.3477, 0.4216, 0.485], ["O", 0.4464, 0.2231, 0.6875], ["O", 0.3774, 0.8827, 0.4304], ["Ta", 0.8035, 0.8473, 0.9275], ["O", 0.8058, 0.0927, 0.7425], ["O", 0.6529, 0.9805, 0.907], ["O", 0.5827, 0.9187, 0.8306], ["O", 0.4572, 0.4011, 0.5224], ["Al", 0.7939, 0.0021, 0.6539], ["O", 0.3961, 0.3651, 0.8763], ["O", 0.5777, 0.4525, 0.5961], ["O", 0.833, 0.7822, 0.5544], ["O", 0.2303, 0.5153, 0.5073], ["O", 0.8025, 0.4266, 0.7599], ["O", 0.4392, 0.921, 0.5894], ["O", 0.9169, 0.915, 0.8948], ["O", 0.9165, 0.7609, 0.9614], ["O", 0.9485, 0.7269, 0.7396], ["Ta", 0.0118, 0.771, 0.5654], ["O", 0.0526, 0.038, 0.759], ["Ta", 0.1357, 0.7719, 0.8662], ["O", 0.7067, 0.5519, 0.5231], ["Al", 0.5779, 0.7059, 0.9023], ["O", 0.3542, 0.1647, 0.6035], ["Al", 0.9132, 0.7112, 0.7925], ["O", 0.8736, 0.3805, 0.4302], ["O", 0.7654, 0.2274, 0.8071], ["O", 0.2082, 0.6504, 0.7567], ["Al", 0.9569, 0.4397, 0.7643], ["Ta", 0.61, 0.423, 0.543], ["O", 0.7897, 0.9782, 0.9671], ["O", 0.1419, 0.1354, 0.4288], ["Al", 0.5214, 0.5229, 0.8481], ["Al", 0.6071, 0.2434, 0.6908], ["O", 0.3849, 0.5405, 0.8198], ["Ta", 0.1253, 0.6303, 0.4897], ["Ta", 0.6284, 0.1268, 0.5012], ["Al", 0.9077, 0.2543, 0.8267], ["O", 0.8434, 0.1734, 0.9225], ["O", 0.544, 0.0417, 0.4579], ["O", 0.0074, 0.2992, 0.7887], ["O", 0.2946, 0.0008, 0.9467], ["Al", 0.3283, 0.6665, 0.7917], ["O", 0.0741, 0.8559, 0.6144], ["O", 0.3551, 0.4445, 0.7339], ["Ta", 0.4444, 0.8059, 0.6301], ["Ta", 0.7125, 0.0565, 0.7881], ["O", 0.2193, 0.7173, 0.4525]]}, "structure_after_r2scan": {"lattice_angstrom": [[10.99, 0.0, 0.0], [0.0, 10.99, 0.0], [0.0, 0.0, 33.04]], "sites_fractional": [["Si", 0.0422, 0.0207, 0.422], ["Si", 0.24, 0.2349, 0.4166], ["Si", 0.9699, 0.4726, 0.4101], ["Si", 0.2799, 0.7772, 0.411], ["Si", 0.4796, 0.9807, 0.4159], ["Si", 0.7686, 0.2705, 0.4171], ["Si", 0.5118, 0.5297, 0.4106], ["Si", 0.7334, 0.7128, 0.42], ["Ge", 0.1264, 0.3704, 0.3747], ["Si", 0.3796, 0.1273, 0.3754], ["Ge", 0.1237, 0.8766, 0.375], ["Si", 0.3816, 0.6371, 0.3695], ["Ge", 0.6204, 0.3716, 0.3761], ["Si", 0.8839, 0.1232, 0.3811], ["Ge", 0.6307, 0.8699, 0.3796], ["Si", 0.8718, 0.6242, 0.3735], ["Si", 0.9986, 0.245, 0.3334], ["Ge", 0.2524, 0.0035, 0.3322], ["Si", 0.9987, 0.7494, 0.3331], ["Ge", 0.2509, 0.5029, 0.3325], ["Si", 0.4998, 0.2488, 0.3326], ["Ge", 0.7553, 0.002, 0.3359], ["Si", 0.508, 0.7577, 0.331], ["Ge", 0.7466, 0.4983, 0.3318], ["Si", 0.1236, 0.1264, 0.2911], ["Si", 0.3764, 0.3736, 0.2911], ["Si", 0.1236, 0.6264, 0.2911], ["Si", 0.3764, 0.8736, 0.2911], ["Si", 0.6236, 0.1264, 0.2911], ["Si", 0.8764, 0.3736, 0.2911], ["Si", 0.6236, 0.6264, 0.2911], ["Si", 0.8764, 0.8736, 0.2911], ["Si", 0.9986, 0.0014, 0.2504], ["Si", 0.2514, 0.2486, 0.2504], ["Si", 0.9986, 0.5014, 0.2504], ["Si", 0.2514, 0.7486, 0.2504], ["Si", 0.4986, 0.0014, 0.2504], ["Si", 0.7514, 0.2486, 0.2504], ["Si", 0.4986, 0.5014, 0.2504], ["Si", 0.7514, 0.7486, 0.2504], ["Ge", 0.1236, 0.3736, 0.2088], ["Si", 0.3764, 0.1264, 0.2088], ["Ge", 0.1236, 0.8736, 0.2088], ["Si", 0.3764, 0.6264, 0.2088], ["Ge", 0.6236, 0.3736, 0.2088], ["Si", 0.8764, 0.1264, 0.2088], ["Ge", 0.6236, 0.8736, 0.2088], ["Si", 0.8764, 0.6264, 0.2088], ["Si", 0.9986, 0.2486, 0.1663], ["Ge", 0.2514, 0.0014, 0.1663], ["Si", 0.9986, 0.7486, 0.1663], ["Ge", 0.2514, 0.5014, 0.1663], ["Si", 0.4986, 0.2486, 0.1663], ["Ge", 0.7514, 0.0014, 0.1663], ["Si", 0.4986, 0.7486, 0.1663], ["Ge", 0.7514, 0.5014, 0.1663], ["Si", 0.1236, 0.1264, 0.1247], ["Si", 0.3764, 0.3736, 0.1247], ["Si", 0.1236, 0.6264, 0.1247], ["Si", 0.3764, 0.8736, 0.1247], ["Si", 0.6236, 0.1264, 0.1247], ["Si", 0.8764, 0.3736, 0.1247], ["Si", 0.6236, 0.6264, 0.1247], ["Si", 0.8764, 0.8736, 0.1247], ["Si", 0.0016, 0.998, 0.0822], ["Si", 0.2541, 0.2505, 0.0826], ["Si", 0.9976, 0.4996, 0.0846], ["Si", 0.2532, 0.7513, 0.0809], ["Si", 0.4903, 0.0075, 0.084], ["Si", 0.7507, 0.2533, 0.0854], ["Si", 0.4998, 0.4924, 0.0857], ["Si", 0.75, 0.7501, 0.0843], ["Ge", 0.1282, 0.3798, 0.0423], ["Si", 0.3781, 0.1326, 0.0376], ["Ge", 0.1187, 0.8695, 0.0358], ["Si", 0.3782, 0.6094, 0.043], ["Ge", 0.6317, 0.3781, 0.0419], ["Si", 0.8843, 0.1422, 0.0446], ["Ge", 0.6176, 0.8801, 0.0453], ["Si", 0.8656, 0.6159, 0.0439], ["Si", 0.0268, 0.24, 0.0016], ["Ge", 0.2324, 0.0226, 0.9946], ["Si", 0.9979, 0.716, 0.0001], ["Ge", 0.2276, 0.5264, 0.9974], ["Si", 0.5225, 0.2461, 0.9979], ["Ge", 0.7312, 0.034, 0.0114], ["Si", 0.524, 0.7686, 0.9934], ["Ge", 0.7456, 0.5049, 0.9938], ["Ta", 0.6471, 0.5201, 0.6431], ["O", 0.7037, 0.2187, 0.4574], ["O", 0.5652, 0.2723, 0.7442], ["O", 0.2454, 0.7348, 0.8302], ["O", 0.3745, 0.2829, 0.8026], ["O", 0.5487, 0.1239, 0.8088], ["O", 0.7242, 0.7198, 0.8922], ["Ta", 0.585, 0.7685, 0.7964], ["O", 0.0104, 0.2099, 0.7132], ["Al", 0.8036, 0.6614, 0.5115], ["O", 0.0328, 0.54, 0.4496], ["O", 0.0407, 0.9617, 0.4671], ["O", 0.6738, 0.264, 0.5346], ["O", 0.4734, 0.8792, 0.6764], ["Al", 0.9338, 0.0761, 0.7216], ["Al", 0.0472, 0.336, 0.6835], ["Al", 0.3247, 0.8425, 0.9347], ["O", 0.7412, 0.8566, 0.684], ["O", 0.1018, 0.6234, 0.9835], ["O", 0.2348, 0.015, 0.5357], ["Al", 0.3667, 0.0419, 0.5623], ["O", 0.6246, 0.1429, 0.9792], ["O", 0.6236, 0.6148, 0.427], ["O", 0.258, 0.1903, 0.7385], ["O", 0.1922, 0.3139, 0.6607], ["O", 0.734, 0.0069, 0.5165], ["Ta", 0.9777, 0.2349, 0.9071], ["O", 0.1362, 0.1783, 0.9008], ["Al", 0.0886, 0.704, 0.7209], ["O", 0.0464, 0.6221, 0.599], ["O", 0.0653, 0.4311, 0.7291], ["O", 0.2018, 0.7651, 0.915], ["Al", 0.4101, 0.4265, 0.9271], ["O", 0.4465, 0.7146, 0.7699], ["Al", 0.2131, 0.0718, 0.8701], ["O", 0.9545, 0.4042, 0.6502], ["O", 0.1104, 0.1292, 0.9855], ["O", 0.446, 0.8158, 0.8984], ["Al", 0.8162, 0.9424, 0.5552], ["Al", 0.2104, 0.505, 0.7216], ["O", 0.5949, 0.1941, 0.8917], ["O", 0.1316, 0.7798, 0.5257], ["O", 0.1176, 0.943, 0.8625], ["O", 0.284, 0.4889, 0.9492], ["O", 0.7778, 0.9822, 0.603], ["O", 0.1147, 0.8244, 0.6889], ["O", 0.4236, 0.4999, 0.4474], ["O", 0.3888, 0.8085, 0.981], ["O", 0.5364, 0.66, 0.629], ["Al", 0.6684, 0.3357, 0.7813], ["Ta", 0.4868, 0.2191, 0.8503], ["O", 0.986, 0.3097, 0.9591], ["O", 0.2754, 0.7354, 0.6306], ["O", 0.9286, 0.3567, 0.8661], ["Al", 0.0179, 0.4881, 0.8469], ["O", 0.5036, 0.6372, 0.0152], ["O", 0.7408, 0.713, 0.7847], ["O", 0.6075, 0.9195, 0.7539], ["O", 0.7097, 0.6062, 0.6886], ["O", 0.1477, 0.415, 0.8339], ["Al", 0.9517, 0.9556, 0.8464], ["O", 0.0348, 0.6158, 0.876], ["Al", 0.6037, 0.9298, 0.7007], ["O", 0.9307, 0.0075, 0.6731], ["O", 0.5608, 0.6634, 0.8419], ["O", 0.5856, 0.383, 0.8268], ["Ta", 0.1218, 0.1683, 0.7708], ["O", 0.1516, 0.5976, 0.683], ["Ta", 0.29, 0.1785, 0.6549], ["Al", 0.5063, 0.9491, 0.8763], ["Al", 0.1101, 0.9515, 0.5146], ["Al", 0.3932, 0.2851, 0.7464], ["Al", 0.0718, 0.9422, 0.6571], ["O", 0.9379, 0.6774, 0.6614], ["O", 0.9643, 0.6289, 0.5208], ["O", 0.9494, 0.544, 0.8014], ["Al", 0.2961, 0.3921, 0.8314], ["O", 0.1897, 0.1319, 0.8198], ["O", 0.2867, 0.2909, 0.4586], ["O", 0.9778, 0.9386, 0.5472], ["O", 0.6381, 0.3631, 0.6673], ["O", 0.4884, 0.0996, 0.5338], ["O", 0.5061, 0.5397, 0.9024], ["Al", 0.1183, 0.7079, 0.6439], ["O", 0.3866, 0.0686, 0.8691], ["O", 0.6537, 0.0764, 0.6782], ["O", 0.7833, 0.5399, 0.6113], ["O", 0.4729, 0.3196, 0.9593], ["O", 0.7902, 0.7336, 0.465], ["O", 0.8079, 0.9669, 0.8187], ["O", 0.98, 0.8011, 0.8233], ["Al", 0.9318, 0.5443, 0.6307], ["Al", 0.6868, 0.102, 0.9281], ["Al", 0.8228, 0.7159, 0.6955], ["O", 0.6124, 0.7473, 0.9546], ["O", 0.952, 0.1205, 0.8534], ["O", 0.1874, 0.0474, 0.6613], ["Al", 0.3444, 0.4178, 0.4823], ["O", 0.4318, 0.2049, 0.6876], ["O", 0.3736, 0.8808, 0.4287], ["Ta", 0.7904, 0.8341, 0.9276], ["O", 0.7903, 0.0787, 0.7431], ["O", 0.6403, 0.9655, 0.9045], ["O", 0.5667, 0.9065, 0.8289], ["O", 0.4552, 0.3954, 0.5191], ["Al", 0.78, 0.9894, 0.6534], ["O", 0.3827, 0.3528, 0.8771], ["O", 0.5649, 0.4419, 0.5949], ["O", 0.8234, 0.7739, 0.553], ["O", 0.2272, 0.5099, 0.5049], ["O", 0.7871, 0.4102, 0.7589], ["O", 0.4278, 0.908, 0.5881], ["O", 0.9032, 0.8997, 0.894], ["O", 0.905, 0.7591, 0.9632], ["O", 0.935, 0.7135, 0.7388], ["Ta", 0.001, 0.761, 0.5639], ["O", 0.038, 0.0252, 0.7594], ["Ta", 0.1218, 0.76, 0.866], ["O", 0.7013, 0.545, 0.5219], ["Al", 0.5669, 0.6953, 0.9021], ["O", 0.3413, 0.1509, 0.6033], ["Al", 0.8993, 0.6987, 0.7918], ["O", 0.8686, 0.3782, 0.4289], ["O", 0.7511, 0.2144, 0.807], ["O", 0.1955, 0.6359, 0.756], ["Al", 0.9412, 0.4251, 0.7636], ["Ta", 0.6048, 0.4161, 0.5418], ["O", 0.7729, 0.9795, 0.9629], ["O", 0.1391, 0.1314, 0.4269], ["Al", 0.5103, 0.512, 0.848], ["Al", 0.5912, 0.2296, 0.6908], ["O", 0.3728, 0.5275, 0.82], ["Ta", 0.1219, 0.6251, 0.4877], ["Ta", 0.622, 0.1207, 0.5003], ["Al", 0.8931, 0.241, 0.8272], ["O", 0.8306, 0.166, 0.9195], ["O", 0.5393, 0.0379, 0.4565], ["O", 0.9917, 0.2857, 0.7885], ["O", 0.2758, 0.9923, 0.9428], ["Al", 0.3145, 0.6517, 0.7917], ["O", 0.0584, 0.8446, 0.6142], ["O", 0.3396, 0.4289, 0.7331], ["Ta", 0.4296, 0.7943, 0.6293], ["Ta", 0.6958, 0.0431, 0.7887], ["O", 0.2158, 0.7148, 0.4514]]}, "definitions": "The barrier for holes is the channel's valence edge less the insulator's, and that for electrons is the insulator's conduction edge less the channel's. By our own rule, the glass's valence edge passes over one filled level for every 20 anions, which in oxides usually puts it 0.2 to 0.7 eV under the highest, and with nitrogen can put it further. Its conduction edge passes over up to as many empty levels that are spread over fewer than ten atoms.", "notes_on_the_results": {"why_null": "On silicon, melts by this potential put the conduction edges of Al₂O₃, AlN and ZrO₂ 0.9 to 1.7 eV below those from internal photoemission. Si₃Ge wasn't compared, but its faces are mostly silicon, so its barriers are left null too where the cations are mostly Al or mostly Zr."}, "run_times": ["r²SCAN and HSE06 on the channel's crystal in our DFT code (8 atoms): 120 s on 16 vCPUs (Intel Xeon).", "melt, quench and vibrations of the glass with PET-MAD, 6 runs (112 atoms): 2,034 to 2,178 s each on 4 vCPUs (AMD EPYC).", "r²SCAN relaxation of the glass in our DFT code, 6 runs (112 atoms): 104 to 454 s each on 16 vCPUs (AMD EPYC, Intel Xeon).", "levels of the glass in our DFT code, once with HSE06 and twice with dielectric-dependent PBE0, 6 runs (112 atoms): 170 to 621 s each on 16 vCPUs (AMD EPYC, Intel Xeon).", "melt and quench of the insulator on the channel with PET-MAD, 10 runs (233 atoms): 605 to 1,490 s each on 16 vCPUs (AMD EPYC, Intel Xeon).", "r²SCAN relaxation of the stack in our DFT code, 10 runs (233 atoms): 104 to 267 s each on 16 vCPUs (AMD EPYC, Intel Xeon)."]}